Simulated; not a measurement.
{"formula": "TiSn7O16", "space_group": "Immm", "property": "point defect", "of": {"defect": "N on O's site", "site": ["O", "8l", 0, 0.1904, 0.1189]}, "method": {"name": "HSE06 supercell at one k-point, with the atoms held where r²SCAN left them after a search in PBEsol, and corrected for its size", "program": "VASP 6.6.1, with our DFT code for the band gap and the permittivities, and pydefect 0.10.1 for the correction", "known_error": "Only two deep acceptors' levels were checked, which were 0.06 and 0.13 eV deeper than measured."}, "notes": ["Charges from +1 to −1 were calculated, in a supercell of 96 atoms whose images lie 9.5 Å apart. There, at one mean-value k-point, away from Γ, VASP relaxed eight defect structures with PBEsol, and then, with r²SCAN, the best at each charge that the defect held. A relaxation stops, often at its first step in the second functional, once it is predicted to gain under 4 meV more in the first or 8 meV in the second, and that gain is counted. One that runs out of steps may have up to 50 meV left. The size correction (after Kumagai and Oba) uses a static permittivity of 13.3 to 18.1 by axis. Of three sites it is on the one that is lowest at a charge of −1, by 0.02 and 0.22 eV in PBEsol. Its other charges were started only there, and on another site its levels may differ. Of the five sites that O has, only three were calculated.", "VASP then ran HSE06 on three of the defect's structures and on the perfect cell, with the atoms held. Those are the states that were stable in r²SCAN or might become so, and the hybrid hasn't tested any other charge. The valence-band top is the perfect cell's highest level, moved by r²SCAN's step from its k-point to the true top, and the gap of 3.4 eV is HSE06's by our DFT code. These values leave out spin–orbit coupling, which hardly changes the ground state's gap.", "Only the nearest neighbours are listed, so longer bonds may be left out.", "In such a compound of Ti, HSE06's gap may be too wide as well as too narrow, and the levels' depths err with it.", "The remaining notes are on the crystal's structure and ground state.", "The gap in r²SCAN is typically 20 to 30% too narrow, by our tests."], "caution": "Some of these results are doubtful; see the notes after them.", "structure": {"cell": {"a": 6.7, "b": 6.708, "c": 12.692}, "sites": [["Ti", "2a", 0, 0, 0], ["Sn", "2c", 0.5, 0.5, 0], ["Sn", "4i", 0, 0, 0.2474], ["Sn", "4j", 0.5, 0, 0.1236], ["Sn", "4j", 0.5, 0, 0.3757], ["O", "4e", 0.2988, 0, 0], ["O", "4f", 0.1955, 0.5, 0], ["O", "8l", 0, 0.1904, 0.1189], ["O", "8l", 0, 0.1944, 0.374], ["O", "8m", 0.3058, 0, 0.2499]], "relaxed_in": "r²SCAN", "starting_structure": "an ordered model of a disordered alloy, made by putting other elements into a structure from the Materials Project or the Crystallography Open Database and relaxing it with the learned potential PET-OMat"}, "values": {"host_band_gap_eV": 3.39, "stable_charges": [0, -1], "further_charges_may_be_stable": true, "transition_levels": [{"charges": "0/-1", "above_valence_band_eV": 2.06, "below_conduction_band_eV": 1.33}]}, "ground_state": {"method": "r²SCAN", "program": "our DFT code", "energy_above_hull_meV_per_atom": 15, "magnetic_order": "none"}, "notes_on_the_results": {"notes": ["The study in r²SCAN has these doubts. At a charge of +1, but for the move of the valence-band top to HSE06's, holes are bound hardly more deeply than in the perfect crystal, if at all, and may lie on the host. So that charge isn't counted. Whether a charge more positive than 0 is stable isn't known, since that turns on an energy that this method can't give. The hybrid ran only on its structures, so a level beside a charge of +1 isn't settled here either.", "As the Fermi level rises through the gap, the defect's charge goes from 0 to −1. (0/−1) lies 2.06 eV above the valence-band top and 1.33 eV below the conduction-band bottom. No positive state was found to be stable in the gap (though the crossing (+1/0) lies only 0.39 eV inside the valence band).", "Counting from the valence-band top, the study from r²SCAN's energies, in the same gap, has (+1/0) at 0.18 eV; (0/−1) at 2.14 eV. Not all of that study's levels are settled.", "At a charge of −1, it has 1 Ti at 1.85 Å and 2 Sn at 2.05 Å, where O had 1 Ti at 1.98 Å and 2 Sn at 2.07 Å. At a charge of 0, with one unpaired electron and 78% of the atoms' spin on one N, it has 1 Ti at 2.05 Å and 2 Sn at 2.10 Å, where O had 1 Ti at 1.98 Å and 2 Sn at 2.07 Å.", "At a charge of +1, HSE06 leaves a force of 1.6 eV/Å, net of any in the perfect cell, on an atom of a localised state that misses being stable by 0.39 eV, so that state might gain up to some tenths of an eV by relaxing."]}, "run_times": {"this_property": ["Our DFT code, r²SCAN single point (24 atoms, 32 k-points): 19 s on 4 vCPUs (Intel Xeon).", "Our DFT code, HSE06 single point (24 atoms, 32 k-points): 62 s on 16 vCPUs (AMD EPYC).", "Our DFT code, r²SCAN single point with band energies (24 atoms, 75 k-points, bands at 4 k-points): 23 s on 4 vCPUs (Intel Xeon).", "Our DFT code, r²SCAN DFPT Γ-point phonons, permittivity and Born charges with their ground state (24 atoms, 72 k-points, further k-points of its own for the field's response): 95 s on 16 vCPUs (AMD EPYC).", "pydefect, finite-size charge corrections, 10 runs: 2 to 4 s each on 4 vCPUs (AMD EPYC), summing to 29 s.", "Its runs, timed or not, include those on the perfect crystal, and the semilocal search for the defect's structures."]}}